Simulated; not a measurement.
{"formula": "BaAgScTe3", "space_group": "P2_1/m", "property": "infrared spectrum", "method": {"name": "r²SCAN+rVV10, from the harmonic vibrations at Γ and the Born charges, with the response to a field in r²SCAN", "program": "dft", "known_error": "In our tests of r²SCAN on 200 measured infrared and Raman lines of 41 crystals, half of the frequencies were within 1.6% and nine in ten within 7%, soft ones worst, but no intensity was compared with a measurement."}, "notes": ["By symmetry, the optical modes are 12Ag + 6Bg, seen in Raman spectra alone; and 5Au + 10Bu, seen in infrared spectra alone.", "Only a few kinds of bond are examined in naming a mode's motion, so it may also stretch others.", "The lines are at their harmonic, transverse frequencies. Stability away from Γ wasn't calculated. Intensities are areas, averaged over directions and for a mole of the formula as it's written. A relative one has the largest as 100, and is null where symmetry forbids the line. Brackets give the direction of the field that is absorbed. Only the main shares of the kinetic energy are given.", "The values leave out spin–orbit coupling.", "The remaining notes are on the crystal's structure and ground state.", "r²SCAN+rVV10 puts Cu's and Ag's filled d levels too high, so such a compound's gap is typically 0.6 to 1.1 eV too narrow, and can close.", "With spin–orbit coupling a gap in r²SCAN+rVV10 is usually too narrow, so it needn't be nearer the real one than the gap without."], "structure": {"cell": {"a": 8.789, "b": 4.396, "c": 10.037, "beta": 106.37}, "sites": [["Ag", "2e", 0.0779, 0.25, 0.0875], ["Ba", "2e", 0.2126, 0.25, 0.7603], ["Sc", "2e", 0.6805, 0.25, 0.6571], ["Te", "2e", 0.104, 0.25, 0.3727], ["Te", "2e", 0.549, 0.25, 0.3536], ["Te", "2e", 0.735, 0.25, 0.9583]], "relaxed_in": "r²SCAN+rVV10", "starting_structure": "a calculated one from the Alexandria database"}, "values": {"infrared_active_lines": 15, "strongest_line_cm-1": 155, "its_intensity_km_per_mol": 674, "total_intensity_km_per_mol": 1634, "highest_polar_longitudinal_frequency_cm-1": 239, "lines": [{"frequency_cm-1": 33, "symmetry": "Bu (⊥ b)", "relative_intensity": 0, "raman_active": false, "kinetic_energy": "Te 49%, Ag 30%, Ba 19%"}, {"frequency_cm-1": 41, "symmetry": "Ag", "relative_intensity": null, "raman_active": true, "kinetic_energy": "Ba 47%, Te 42%"}, {"frequency_cm-1": 45, "symmetry": "Au (∥ b)", "relative_intensity": 0, "raman_active": false, "kinetic_energy": "Ag 53%, Te 39%"}, {"frequency_cm-1": 50, "symmetry": "Bg", "relative_intensity": null, "raman_active": true, "kinetic_energy": "Te 50%, Ba 38%"}, {"frequency_cm-1": 52, "symmetry": "Ag", "relative_intensity": null, "raman_active": true, "kinetic_energy": "Te 42%, Ba 29%, Ag 25%"}, {"frequency_cm-1": 64, "symmetry": "Bu (⊥ b)", "relative_intensity": 0, "raman_active": false, "kinetic_energy": "Ag 50%, Te 42%"}, {"frequency_cm-1": 65, "symmetry": "Bg", "relative_intensity": null, "raman_active": true, "kinetic_energy": "Te 66%, Ag 28%"}, {"frequency_cm-1": 72, "symmetry": "Ag", "relative_intensity": null, "raman_active": true, "kinetic_energy": "Te 40%, Ba 36%, Ag 22%"}, {"frequency_cm-1": 79, "symmetry": "Bu (⊥ b)", "relative_intensity": 5, "raman_active": false, "kinetic_energy": "Ba 58%, Te 36%"}, {"frequency_cm-1": 85, "symmetry": "Ag", "relative_intensity": null, "raman_active": true, "kinetic_energy": "Ag 84%", "motion": "stretches Ag–Te"}, {"frequency_cm-1": 89, "symmetry": "Au (∥ b)", "relative_intensity": 2, "raman_active": false, "kinetic_energy": "Ba 64%, Te 24%"}, {"frequency_cm-1": 90, "symmetry": "Bg", "relative_intensity": null, "raman_active": true, "kinetic_energy": "Ba 48%, Te 35%"}, {"frequency_cm-1": 91, "symmetry": "Ag", "relative_intensity": null, "raman_active": true, "kinetic_energy": "Te 62%, Ag 17%, Ba 16%"}, {"frequency_cm-1": 99, "symmetry": "Au (∥ b)", "relative_intensity": 1, "raman_active": false, "kinetic_energy": "Te 95%"}, {"frequency_cm-1": 99, "symmetry": "Bu (⊥ b)", "relative_intensity": 23, "raman_active": false, "kinetic_energy": "Ba 58%, Te 35%"}, {"frequency_cm-1": 102, "symmetry": "Bg", "relative_intensity": null, "raman_active": true, "kinetic_energy": "Te 82%"}, {"frequency_cm-1": 103, "symmetry": "Au (∥ b)", "relative_intensity": 5, "raman_active": false, "kinetic_energy": "Te 66%, Ag 24%", "motion": "stretches Ag–Te"}, {"frequency_cm-1": 104, "symmetry": "Ag", "relative_intensity": null, "raman_active": true, "kinetic_energy": "Te 64%, Ba 34%"}, {"frequency_cm-1": 111, "symmetry": "Ag", "relative_intensity": null, "raman_active": true, "kinetic_energy": "Te 93%", "motion": "stretches Ag–Te"}, {"frequency_cm-1": 112, "symmetry": "Bu (⊥ b)", "relative_intensity": 12, "raman_active": false, "kinetic_energy": "Te 75%, Ag 21%", "motion": "stretches Ag–Te"}, {"frequency_cm-1": 115, "symmetry": "Ag", "relative_intensity": null, "raman_active": true, "kinetic_energy": "Te 74%, Ba 21%"}, {"frequency_cm-1": 118, "symmetry": "Bu (⊥ b)", "relative_intensity": 0, "raman_active": false, "kinetic_energy": "Te 60%, Ag 34%", "motion": "stretches Ag–Te"}, {"frequency_cm-1": 124, "symmetry": "Bu (⊥ b)", "relative_intensity": 5, "raman_active": false, "kinetic_energy": "Te 83%"}, {"frequency_cm-1": 127, "symmetry": "Bg", "relative_intensity": null, "raman_active": true, "kinetic_energy": "Ag 54%, Te 42%", "motion": "stretches Ag–Te"}, {"frequency_cm-1": 128, "symmetry": "Ag", "relative_intensity": null, "raman_active": true, "kinetic_energy": "Te 76%, Ag 16%"}, {"frequency_cm-1": 132, "symmetry": "Bu (⊥ b)", "relative_intensity": 3, "raman_active": false, "kinetic_energy": "Te 79%"}, {"frequency_cm-1": 136, "symmetry": "Ag", "relative_intensity": null, "raman_active": true, "kinetic_energy": "Te 73%, Ag 25%", "motion": "stretches Ag–Te"}, {"frequency_cm-1": 153, "symmetry": "Bg", "relative_intensity": null, "raman_active": true, "kinetic_energy": "Sc 74%, Te 25%", "motion": "stretches Sc–Te"}, {"frequency_cm-1": 155, "symmetry": "Au (∥ b)", "relative_intensity": 100, "raman_active": false, "kinetic_energy": "Sc 78%, Te 20%", "motion": "stretches Sc–Te"}, {"frequency_cm-1": 185, "symmetry": "Bu (⊥ b)", "relative_intensity": 62, "raman_active": false, "kinetic_energy": "Sc 83%, Te 16%", "motion": "stretches Sc–Te"}, {"frequency_cm-1": 197, "symmetry": "Ag", "relative_intensity": null, "raman_active": true, "kinetic_energy": "Sc 84%", "motion": "stretches Sc–Te"}, {"frequency_cm-1": 213, "symmetry": "Ag", "relative_intensity": null, "raman_active": true, "kinetic_energy": "Sc 91%", "motion": "stretches Sc–Te"}, {"frequency_cm-1": 225, "symmetry": "Bu (⊥ b)", "relative_intensity": 21, "raman_active": false, "kinetic_energy": "Sc 88%", "motion": "stretches Sc–Te"}]}, "ground_state": {"method": "r²SCAN+rVV10", "program": "dft", "energy_above_hull_meV_per_atom": 0, "magnetic_order": "none"}, "notes_on_the_results": {"notes": ["The Born charges, as means over directions and each element's atoms, are 0.71 for Ag, 3.02 for Ba, 3.69 for Sc and −2.47 for Te. A line's dipole needn't follow from the mean Born charges, since their principal values run from 2.06 to 4.75 for Sc and from −3.40 to −1.62 for Te."]}, "run_times": {"this_property": ["r²SCAN+rVV10 finite-difference Γ-point phonons with their ground state (12 atoms, 120 k-points): 3.9 min on 16 vCPUs (AMD EPYC).", "r²SCAN DFPT permittivity and Born charges with their ground state (12 atoms, 120 k-points, further k-points of its own for the field's response): 2.8 min on 16 vCPUs (AMD EPYC).", "Together these used 1.8 vCPU-hours."]}}